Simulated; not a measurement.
{"formula": "ScAl3N4", "space_group": "Cm", "property": "point defect", "of": {"defect": "C on N's site", "site": ["N", "2a", 0.3007, 0, 0.2941]}, "method": {"name": "r²SCAN supercell at one k-point, searched from several starting structures in PBEsol, relaxed in VASP, given its energies by single points in our DFT code, corrected for its size, and set against HSE06's band edges", "program": "VASP 6.6.1 for the supercells' structures, with our DFT code for their energies, our DFT code for the band edges and the permittivity, and pydefect 0.10.1 for the correction", "known_error": "Twenty-four acceptors' levels were 0.26 eV from measured ones on average, and mostly too deep; formation energies were 0.5 eV off for Schottky and Frenkel pairs, nearly all in halides, and a like calculation of neutral oxygen vacancies was 0.8 eV off. All those tests but the oxygen vacancies' had VASP's energies for the supercells, and not our DFT code's. The cells weren't relaxed again in our DFT code, which would usually change the energies only slightly. A capture's relaxation and emission peak are more sensitive to that."}, "notes": ["The remaining notes are on the crystal's structure and ground state.", "The gap in r²SCAN is typically 20 to 30% too narrow, by our tests."], "caution": "Some of these results are doubtful; see the notes after them.", "values": {"host_band_gap_eV": 5.03, "stable_charges": [3, 1, 0, -1], "transition_levels": [{"charges": "+3/+1", "above_valence_band_eV": 0.8, "below_conduction_band_eV": 4.23}, {"charges": "+1/0", "above_valence_band_eV": null, "below_conduction_band_eV": null}, {"charges": "0/-1", "above_valence_band_eV": 1.78, "below_conduction_band_eV": 3.24}], "formation_energy_with_fermi_level_at_valence_band_top_eV": {"+3": null, "+2": 0.36, "+1": null, "0": 1.8, "-1": 3.58}, "formation_energy_with_fermi_level_in_mid_gap_eV": 1.07, "growth_for_these_energies": {"favours_the_defect": "most", "chemical_potentials_from_elements_at_0_K_eV": {"C": 0.0, "N": -2.68}, "in_equilibrium_with": ["the phases into which the crystal would decompose, in its place", "elemental C", "solid ScAl₃C₃ from the Materials Project"]}, "unpaired_electrons": {"+3": null, "+1": null, "0": 1, "-1": 0}, "capture_of_a_carrier": {"charge_before": 0, "captures": "electron", "zero_phonon_line_eV": 3.25, "relaxation_energy_eV": null, "mean_phonon_energy_meV": null, "huang_rhys_factor": null, "classical_barrier_to_nonradiative_capture_eV": null, "emission_peak_if_radiative_eV": null, "emission_width_at_300_K_eV": null}}, "structure": {"cell": {"a": 11.564, "b": 3.205, "c": 5.596, "beta": 118.94}, "sites": [["Sc", "2a", 0, 0, 0], ["Al", "2a", 0.2402, 0, 0.8994], ["Al", "2a", 0.4946, 0, 0.4882], ["Al", "2a", 0.7479, 0, 0.4151], ["N", "2a", 0.052, 0, 0.6956], ["N", "2a", 0.3007, 0, 0.2941], ["N", "2a", 0.5628, 0, 0.2479], ["N", "2a", 0.7946, 0, 0.7943]], "relaxed_in": "r²SCAN", "starting_structure": "an ordered model of a disordered alloy, made by putting other elements into a structure from the Materials Project or the Crystallography Open Database and relaxing it with the learned potential PET-OMat"}, "ground_state": {"method": "r²SCAN", "program": "our DFT code", "energy_above_hull_meV_per_atom": 157, "magnetic_order": "none"}, "notes_on_the_results": {"notes": ["Charges from +3 to −1 were calculated, in a supercell of 72 atoms whose images lie 9.6 Å apart. There, at one mean-value k-point, away from Γ, VASP relaxed 17 defect structures with PBEsol, and then, with r²SCAN, the best at each charge that the defect held. A relaxation stops, often at its first step in the second functional, once it is predicted to gain under 4 meV more in the first or 8 meV in the second, and that gain is counted. One that runs out of steps may have up to 50 meV left. The size correction (after Kumagai and Oba) uses a static permittivity of 9.0 to 10.9 by axis. Of three sites it is on the one that is lowest at a charge of −1, by 0.52 and 0.93 eV in PBEsol. Its other charges were started only there, and on another site its levels may differ. Of the four sites that N has, only three were calculated.", "Aligned by the mean electrostatic potential, HSE06's valence-band top lies 0.70 eV below r²SCAN's, and its conduction-band bottom 0.05 eV above r²SCAN's, whose gap is 4.28 eV with the supercell's settings. Unless it is said below, a deep level stays put while those edges move, so its depth changes by that edge's shift.", "The formation energies and levels are from single points in our DFT code with r²SCAN, at the same k-point, on the structures that VASP relaxed: the perfect cell's and the defect's at charges of +3, +2, +1, 0 and −1. The elements' energies are our DFT code's too, as the chemical potentials are. The structures, the spins, the orbitals that decide which states count and the relaxation that follows a capture are VASP's. So are r²SCAN's own gap and band edges above, and the energy by which the perfect crystal traps a carrier, which therefore compares only roughly with the energies here.", "The level (+3/+1) takes more than one electron at once (negative U), and there the charge +2 lies 0.35 eV higher.", "At a charge of −1, it has 4 Al at 1.96 to 1.99 Å and 1 Sc at 2.81 Å, where N had 4 Al at 1.96 Å. At a charge of 0, with one unpaired electron and 49% of the atoms' spin on one C, it has 4 Al at 2.00 to 2.10 Å and 1 Sc at 2.89 Å, where N had 4 Al at 1.96 Å and 1 Sc at 3.04 Å. At a charge of +1, it has 3 Al at 1.97 to 2.00 Å and 1 Sc at 2.87 Å, where N had 4 Al at 1.96 Å and 1 Sc at 3.04 Å, and lies 0.3 Å off the site, and one Al atom has moved 0.7 Å away from the defect's site. At a charge of +3, it has 2 N at 1.54 Å and 2 Al at 2.09 Å, where N had 4 Al at 1.96 Å, and lies 1.6 Å off the site, and one Al atom has moved 0.8 Å away from the defect's site.", "These energies put the crystal 157 meV per atom above its competing phases of other formulas, so it is taken as level with them, which narrows the chemical potentials' range or fixes them.", "At a charge of 0 the defect can capture an electron from the conduction-band bottom, which frees 3.25 eV. The energy that the atoms then give to phonons is too sensitive to the small forces that were left on the initial structure, so it isn't given, and nor is what follows from it. Any error in HSE06's gap passes into these energies. The electron is taken from its band's edge, though by this method it first traps itself in this crystal, by 0.18 eV, which would lower the zero-phonon line by as much.", "N₂ is taken as no richer than at 1000 K and 1 bar, and all else is at 0 K. With the Fermi level near enough to the valence-band top, or less than 1.45 eV below the conduction-band bottom, its energy is below zero, so it would form until it had pushed the Fermi level back. No growth is in equilibrium with so unstable a crystal. Its own atoms' chemical potentials are on average 0.16 eV higher than those that are used, and one element's may be several times that, which would shift the formation energies, but not the levels.", "The size correction reaches 1.8 eV, so the energy at a charge of +3 is less sure. Only the nearest neighbours are listed, so longer bonds may be left out. HSE06 often makes so wide a gap too narrow, by a few tenths of an eV or, in the widest, by over 2 eV, so levels may lie further from one edge or both than is given, and one just inside the true gap may be missed. The edges' error also passes into the formation energies of charged states, and of those with a shallow or localised carrier.", "With two or more holes, this defect may have a lower structure than the search found, since the atoms around it can then bond or move in more ways than were tried. So the values that this is likeliest to change aren't given, and the others are for the structures that were found."]}, "run_times": {"this_property": ["Our DFT code, r²SCAN single point, 7 runs: from 5 s (8 atoms, 96 k-points) to 44 s (72 atoms, 1 k-point, spin-polarised, charged cell) on 4 vCPUs, summing to 2.4 min.", "Our DFT code, HSE06 single point with band energies (8 atoms, 72 k-points, bands at 6 k-points): 33 s on 16 vCPUs (AMD EPYC).", "Our DFT code, r²SCAN single point with band energies (8 atoms, 225 k-points, bands at 4 k-points): 9 s on 4 vCPUs (AMD EPYC).", "Our DFT code, r²SCAN DFPT Γ-point phonons, permittivity and Born charges with their ground state (8 atoms, 96 k-points, further k-points of its own for the field's response): 12 s on 16 vCPUs (AMD EPYC).", "pydefect, finite-size charge corrections, 20 runs: 2 to 4 s each on 4 vCPUs (Intel Xeon), summing to 50 s.", "Its runs, timed or not, include those on the perfect crystal, and any on an element, but not those behind its hull of competing phases."]}}